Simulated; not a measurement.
{"formula": "LiGa", "space_group": "Fd-3m", "property": "Seebeck coefficient against doping and temperature", "of": {"carriers": "holes"}, "method": {"name": "Boltzmann equation at a constant relaxation time, on r²SCAN's bands with spin–orbit coupling", "program": "The DFT code and BoltzTraP2 26.3.1", "known_error": "In our tests on six undoped semimetals at 300 K, it had the wrong sign in four, and missed the measured coefficients by 9 to 177 μV/K. In later tests with the DFT code on ScAs and WSi₂, whose bands overlap by over 1 eV, it had the right signs, and missed their small coefficients by up to 7 μV/K. Our only test on a doped crystal whose bands overlap by over 0.1 eV in r²SCAN was Cu₃SbSe₄, which is really a semiconductor, and there it missed measured coefficients by up to 340 μV/K."}, "notes": ["BoltzTraP2 interpolated the bands from 672 k-points that symmetry leaves distinct, and misses further points near the edges by about 3 meV.", "Each mass is that of one parabolic band with as many holes and the same conductivity or Seebeck coefficient. Those are of the holes alone, and count the undoped crystal's own among them.", "While one sign of carrier conducts, the coefficient depends on how the relaxation time changes with energy, and not on its length. The second set of values has scattering in proportion to the density of states, which in doped crystals missed measurements by more, nearly always falling short, and sometimes had the wrong sign. Among undoped semimetals it had the measured sign in CoSi, NbP, NbAs, TaAs and ScAs, but on r²SCAN's bands not in Fe₂VAl.", "Doping only moves the Fermi level in the static crystal's bands, which is crude at 10²¹ per cm³. Phonon drag and polarons are left out, and whether the crystal can be so doped or so heated isn't calculated."], "caution": "Some of these results are doubtful; see the notes after them.", "values": {"net_doping_per_cm3": [1e+18, 1e+19, 1e+20, 1e+21], "seebeck_coefficient_microvolt_per_K": {"300 K": [-10, -9, -2, 12], "600 K": [-10, -9, 1, 26], "900 K": [-11, -10, 0, 37]}, "seebeck_coefficient_with_scattering_by_density_of_states_microvolt_per_K": {"300 K": [106, 105, 97, 1], "600 K": [89, 88, 78, 3], "900 K": [74, 73, 67, 8]}, "conductivity_over_relaxation_time_1e18_per_ohm_m_s": {"300 K": [88, 88, 87, 190], "600 K": [100, 100, 100, 190], "900 K": [120, 120, 120, 190]}, "undoped_seebeck_coefficient_microvolt_per_K": {"300 K": -10, "600 K": -10, "900 K": -11}, "undoped_seebeck_coefficient_with_scattering_by_density_of_states_microvolt_per_K": {"300 K": 106, "600 K": 89, "900 K": 74}, "undoped_conductivity_over_relaxation_time_1e18_per_ohm_m_s": {"300 K": 88, "600 K": 100, "900 K": 120}, "undoped_carriers_of_each_sign_per_cm3": {"300 K": 2.2e+20, "600 K": 2.7e+20, "900 K": 3.5e+20}, "fermi_level_below_the_valence_band_top_eV": {"300 K": [0.34, 0.34, 0.35, 0.72], "600 K": [0.37, 0.37, 0.39, 0.72], "900 K": [0.4, 0.41, 0.42, 0.71]}, "conductivity_mass_in_electron_masses": {"300 K": [0.087, 0.087, 0.089, 0.15], "600 K": [0.095, 0.095, 0.098, 0.15], "900 K": [0.11, 0.11, 0.11, 0.15]}, "seebeck_mass_in_electron_masses": {"300 K": [0.38, 0.38, 0.38, 0.41], "600 K": [0.39, 0.39, 0.39, 0.43], "900 K": [0.4, 0.4, 0.4, 0.44]}, "highest_power_factor_over_relaxation_time_1e10_W_per_m_K2_s": {"300 K": 4.4, "600 K": 14, "900 K": 26}, "doping_at_that_power_factor_per_cm3": {"300 K": 6e+20, "600 K": 7e+20, "900 K": 1e+21}, "seebeck_coefficient_at_that_power_factor_microvolt_per_K": {"300 K": 18, "600 K": 30, "900 K": 37}, "overlap_of_these_bands_eV": 0.38}, "structure": {"origin_choice": 2, "cell": {"a": 6.171}, "sites": [["Li", "8a", 0.125, 0.125, 0.125], ["Ga", "8b", 0.375, 0.375, 0.375]], "relaxed_in": "r²SCAN", "starting_structure": "a measured one from the Crystallography Open Database"}, "ground_state": {"method": "r²SCAN", "program": "dft", "energy_above_hull_meV_per_atom": 11, "magnetic_order": "none"}, "notes_on_the_results": {"notes": ["The undoped crystal's own electrons and holes change the coefficient by 10 μV/K or more up to 10²⁰ per cm³ at 300 K, up to 10²⁰ at 600 K and up to 10²⁰ at 900 K, and the second set's often at heavier doping and lower temperature too. Those values, of which some even have their sign reversed, hang on the overlap, and on giving electrons and holes the same relaxation time. r²SCAN can close a real gap. HSE06 gives these bands no gap.", "The bands have an overlap of 0.38 eV, against an overlap of 0.32 eV without spin–orbit coupling. A narrow gap or an overlap can change much with the method, and these results with it.", "Within 0.3 eV of their top, the valence bands have maxima at Γ (one valley, shared by 2 bands) and at Γ (one valley, 0.17 eV lower).", "If the real crystal has a gap, even HSE06 may leave it too narrow or closed, since the structure was relaxed without one, which can move the bonds that set it.", "The undoped values hang on the overlap, and the coefficient above all on the assumption that electrons and holes have the same relaxation time. At 300, 600 and 900 K the two sets disagree even in its sign, so the bands alone don't settle it.", "The highest power factor is sought among the dopings of 10¹⁷ to 10²¹ per cm³ that give the coefficient the carriers' own sign, and leave the Fermi level within 0.5 eV of the overlap. At 900 K it is still rising at one of those limits. At 300, 600 and 900 K its coefficient is under 100 μV/K in size, so the carriers' own conduction of heat would leave a poor thermoelectric."]}, "run_times": {"this_property": ["r²SCAN+SOC single point with band energies (4 atoms, 1,024 k-points, bands at 35 k-points): 8 s on 4 vCPUs (Intel Xeon).", "r²SCAN+SOC single point with band energies, 3 runs (4 atoms, 1,024 k-points): from 5 s (bands at 182 k-points) to 7 s (bands at 246 k-points) on 16 vCPUs (AMD EPYC), summing to 19 s.", "BoltzTraP2, band interpolation and Boltzmann transport (4 atoms, 7 bands, 672 irreducible k-points): 41 s on 4 vCPUs (AMD EPYC).", "BoltzTraP2, band interpolation and search for valleys (4 atoms, 7 bands, 672 irreducible k-points): 45 s on 4 vCPUs (AMD EPYC).", "Together these used 11 vCPU-minutes."]}}